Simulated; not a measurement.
{"formula": "Cs2MnSnS4", "space_group": "Fddd", "property": "effective masses", "method": {"name": "r²SCAN+rVV10 without spin–orbit coupling or phonons, as the bare bands' conductivity masses, averaged over each edge's carriers at 300 K", "program": "The DFT code and BoltzTraP2 26.3.1", "known_error": "We have no test on magnets or on bands as narrow as its holes', whose masses depend strongly on the functional, and whose real carriers often hop as small polarons."}, "notes": ["A carrier's mass is the harmonic mean over directions.", "The distance to the next band is the least at one k-point, among the states within 0.1 eV of the edge.", "The masses are averaged over magnetic domains.", "The moments are held in their order, which a real crystal may have lost at 300 K. Another order, even of nearly the same energy, can halve or double a heavy mass.", "The remaining notes are on the crystal's structure and ground state.", "Without a U, the gap in r²SCAN+rVV10 of a compound with moments on an open d shell can be several times too narrow.", "r²SCAN+rVV10 can choose the wrong magnetic order, or give one to a crystal that really has none."], "values": {"electron_mass_mₑ": 0.49, "electron_masses_by_direction_mₑ": {"along a": 0.43, "along c": 0.52, "along b": 0.54}, "electron_density_of_states_mass_mₑ": 0.47, "effective_density_of_conduction_states_at_300_K_per_cm3": 8.1e+18, "distance_to_the_next_conduction_band_of_its_spin_eV": 0.37, "hole_mass_mₑ": 7.6, "hole_masses_by_direction_mₑ": {"along b": 4.1, "along a": 11, "along c": 16}, "hole_density_of_states_mass_mₑ": 7.3, "effective_density_of_valence_states_at_300_K_per_cm3": 4.9e+20, "distance_to_the_next_valence_band_of_its_spin_eV": 0.0}, "structure": {"origin_choice": 2, "cell": {"a": 6.132, "b": 13.853, "c": 24.158}, "sites": [["Cs", "16g", 0.125, 0.125, 0.4457], ["Mn", "8a", 0.125, 0.125, 0.125], ["Sn", "8b", 0.125, 0.125, 0.625], ["S", "32h", 0.1197, 0.2791, 0.9295]], "relaxed_in": "r²SCAN+rVV10", "starting_structure": "a calculated one from the Alexandria database"}, "ground_state": {"method": "r²SCAN+rVV10", "program": "dft", "energy_above_hull_meV_per_atom": 18, "magnetic_order": "antiferromagnetic"}, "notes_on_the_results": {"notes": ["The magnetic cell is twice as large as the crystal's primitive cell. That folds the bands, so the next band can be the same one, brought from another wavevector."]}, "run_times": {"this_property": ["r²SCAN+rVV10 single point with band energies, 6 runs (32 atoms, 48 k-points, spin-polarised): from 47 s (bands at 1 k-point) to 7.2 min (bands at 221 k-points) on 16 vCPUs (Intel Xeon), summing to 25 min.", "BoltzTraP2, band interpolation and Boltzmann transport (32 atoms, 12 bands, 423 irreducible k-points): 5 s on 4 vCPUs (AMD EPYC).", "Together these used 6.5 vCPU-hours."]}}